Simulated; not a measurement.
{"formula": "Cu4O3", "space_group": "I4_1/amd", "property": "dielectric response", "method": {"name": "PBEsol+U (U = 7 eV on Cu) perturbation theory, at 0 K, in its magnetic order and averaged over that order's domains", "program": "dft", "known_error": "In our tests of PBEsol on magnetic insulators, nearly all with a U, the electronic permittivity was typically 17% above the measured one (17 crystals, whose mean errors ran from 5 to 40%), and the static one typically 15% off, mostly too high, and at worst by about 43% (19, many measured at room temperature)."}, "notes": ["The indices and the reflectance, at normal incidence, hold well below the gap and above the vibrations, and the polarisability is by Clausius and Mossotti's relation. A single permittivity is a mean over directions, and the single index and the reflectance follow from the mean electronic permittivity. The principal indices are listed lowest first, and the birefringence is their spread.", "Tensors have x along a and y in the plane of a and b, and a Born tensor is that of the atom at its site's listed position, with a row for each direction of the field. An element's sites are numbered in the structure's order.", "The listed frequencies are harmonic, at Γ and transverse, with each degenerate set given once. Stability away from Γ wasn't calculated.", "The remaining notes are on the crystal's structure and ground state.", "r²SCAN binds monovalent Cu in oxides too weakly against divalent Cu and the metal, by about 0.1 eV for each Cu atom in our test against measurement. So it makes Cu₂O unstable against CuO and Cu, though the real one is stable.", "r²SCAN can choose the wrong magnetic order, or give one to a crystal that really has none."], "caution": "Some of these results are doubtful; see the notes after them.", "values": {"static_permittivity": 8.55, "electronic_permittivity": 7.07, "ionic_permittivity": 1.48, "refractive_index": 2.66, "principal_refractive_indices": [2.631, 2.631, 2.716], "birefringence": 0.086, "reflectance_below_the_gap": 0.206, "electronic_polarisability_Å3_per_formula_unit": 13.3, "static_permittivity_tensor": [[8.49, 0, 0], [0, 8.49, 0], [0, 0, 8.66]], "electronic_permittivity_tensor": [[6.92, 0, 0], [0, 6.92, 0], [0, 0, 7.38]], "born_charges_e": [{"site": "Cu1", "mean": 1.8, "tensor": [[0.85, 0, 0], [0, 2.63, 0.11], [0, -0.07, 1.91]]}, {"site": "Cu2", "mean": 0.72, "tensor": [[0.33, 0, 0], [0, 1.09, 0.58], [0, 0.67, 0.75]]}, {"site": "O1", "mean": -1.74, "tensor": [[-1.7, 0, 0], [0, -1.7, 0], [0, 0, -1.8]]}, {"site": "O2", "mean": -1.65, "tensor": [[-1.53, 0, 0], [0, -1.66, 0], [0, 0, -1.76]]}], "infrared_active_frequencies_cm-1": [43, 93, 110, 111, 153, 202, 221, 326, 482, 538, 593, 601, 656], "permittivity_that_each_adds": [0.0, 0.0, 0.01, 0.0, 0.08, 0.04, 0.01, 0.02, 0.5, 0.15, 0.25, 0.39, 0.0], "other_optical_frequencies_cm-1": [46, 95, 100, 116, 146, 150, 319, 337, 356, 459, 479, 485, 536, 617, 631], "highest_polar_longitudinal_frequency_cm-1": 657}, "measured": ["Measured on Cu4O3 (I41/amd): highest zone-centre phonon 651 cm⁻¹ (film, micro-Raman)."], "structure": {"origin_choice": 2, "cell": {"a": 5.799, "c": 9.845}, "sites": [["Cu", "8c", 0, 0, 0], ["Cu", "8d", 0, 0, 0.5], ["O", "4a", 0, 0.75, 0.125], ["O", "8e", 0, 0.25, 0.1366]], "relaxed_in": "r²SCAN", "starting_structure": "a measured one from the Crystallography Open Database"}, "ground_state": {"method": "r²SCAN", "program": "dft", "energy_above_hull_meV_per_atom": 13, "magnetic_order": "antiferromagnetic"}, "notes_on_the_results": {"notes": ["Perturbation theory here doesn't take r²SCAN with spin, so the crystal was relaxed again in PBEsol+U, with a U of 7 eV on Cu. These results are for that crystal, and the structure that is given is the one from which it began. The new cell is 0.9% larger, and its gap on the k-mesh is 1.07 eV.", "Of the 1.48 that the ions add to the mean permittivity, 0.50 comes from the vibration at 482 cm⁻¹ (kinetic energy 80% O and 20% Cu), 0.39 from that at 601 cm⁻¹ (78% O and 22% Cu) and 0.25 from that at 593 cm⁻¹ (75% O and 25% Cu). The polar vibrations' mean frequency, weighted by what each adds and taken over inverse squares, is 392 cm⁻¹. That leaves out those under 153 cm⁻¹, which together add only 0.02.", "The lowest optical vibration's kinetic energy is 93% Cu, and the highest one's 87% O and 13% Cu.", "With so narrow a gap the electronic permittivity can be far off.", "Whether it has a gap depends on its magnetic state, since it is a metal in at least one other that was tried.", "The structure's symmetry forbids piezoelectricity.", "The remaining notes are on the crystal's structure and ground state.", "In its magnetic order, a distortion strains the crystal by up to 0.4% and shifts atoms by up to 0.02 Å, which is averaged out in the structure that is given.", "Without a U, the gap in r²SCAN of a compound with moments on an open d shell can be several times too narrow."]}, "run_times": {"this_property": ["PBEsol+U single point, 2 runs (28 atoms, 32 k-points, spin-polarised): 72 to 84 s each on 4 vCPUs (Intel Xeon).", "PBEsol+U single point (28 atoms, 128 k-points, spin-polarised): 78 s on 16 vCPUs (Intel Xeon).", "PBEsol+U search for the lowest filling of the orbitals (28 atoms, 8 k-points, spin-polarised, light settings): 38 s on 4 vCPUs (AMD EPYC).", "PBEsol+U relaxation (28 atoms, 32 k-points, spin-polarised, 9 steps): 1.9 min on 16 vCPUs (AMD EPYC).", "PBEsol+U single point with band energies, 3 runs (28 atoms, 128 k-points, spin-polarised): from 30 s (bands at 7 k-points) to 2.3 min (bands at 58 k-points) on 16 vCPUs, summing to 3.5 min.", "PBEsol+U DFPT Γ-point phonons, permittivity and Born charges with their ground state (28 atoms, 60 k-points, 160-point k-mesh for the field's response in a reduced basis, spin-polarised): 95 min on 32 vCPUs (AMD EPYC).", "Together these used 53 vCPU-hours."]}}